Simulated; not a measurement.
{"material": "amorphous Mg₀.₆Nb₀.₄O₁.₆ on GaN", "family": "amorphous insulators on GaN and silicon carbide", "design": {"channel": "GaN", "host": "Mg", "guest": "Nb", "share": 0.4, "nitrogen": 0}, "what": "one periodic stack of amorphous Mg₀.₆Nb₀.₄O₁.₆ and GaN(0001), with two interfaces", "formula": "Ga120Mg27Nb18H18N120O81", "method": "Quenched from the melt with the learned potential PET-MAD, and partly relaxed in r²SCAN with the channel's inner planes held. The barriers use this stack's line-up, HSE06 edges for the channel, and dielectric-dependent PBE0 edges for the vibrating glass. The channel is two mirrored halves, whose backs are capped with hydrogen and face each other across a gap.", "check_against_measurements": {"summary": "Barriers for holes were compared with 18 photoemission values from three groups, mostly of simple oxides on GaN. A change of insulator within one group's values was 0.63 eV off, against 1.03 eV for predicting no change, but among the metal oxides alone it was hardly better than predicting no change. Barriers for electrons failed the same check (1.6 eV off, no better than no change), and oxynitrides, the interface's own dipole and the other properties are unchecked.", "properties": {"barrier for holes": {"bar": "missed, with an error in a change of 0.63 eV, where 0.5 was allowed and predicting no change gives 1.03", "least_change_taken_as_resolved": "0.65 eV"}}, "failed": {"barrier for electrons": "an error in a change of 1.63 eV, against a bar of 0.50 and 1.60 for predicting no change"}}, "known_limit": "Against 12 measured cases on GaN and SiC, ten of this method's conduction edges were within about 0.8 eV, as often high as low. MgO's was about 3 eV too low, and that of an oxide of Al and Ti 1.5 eV too high. So a change in the barrier for electrons between insulators was no better than predicting none.", "caveats": ["By our own rule, a cell is partly crystallised if its cations' strongest Bragg peak is over half a perfect crystal's. Glassy ones have 0.15 to 0.4 of it, and some lie between.", "The hybrid's gaps of these glasses can miss those of real films by about 2 eV either way. Silica's is 9.9 eV against a measured 8.9 (Afanas'ev and Stesmans, 2000), and MgO's barriers on GaN are 2.3 eV for holes and 0.1 for electrons, against a measured 1.2 and 2.8 (Supardan and colleagues, 2019)."], "why_null": "On GaN, this method put the conduction edge about 3 eV too low for MgO, and 1.5 eV too high for an oxide of Al and Ti, so it gives no barrier for electrons for insulators like those.", "against_photoemission": "This very pair wasn't compared. In the check's MgO on GaN, the insulator's conduction edge over the channel's valence edge is 2.91 eV below one group's measured value, and the barrier for holes is 1.12 eV above one group's measured value. This design may miss by another amount.", "quench_ps": 14.1, "partly_crystallised": false, "strongest_bragg_peak_of_the_cations": 0.291, "barriers_ev": {"electrons": null, "holes": 1.898}, "r2scan_gap_at_one_k_point_ev": 2.354, "largest_force_left_ev_angstrom": 0.093, "structure_from_learned_potential": {"lattice_angstrom": [[9.567, 5.524, 0.0], [-9.567, 5.524, 0.0], [0.0, 0.0, 46.637]], "sites_fractional": [["Ga", 0.9977, 0.4935, 0.6009], ["Ga", 0.1628, 0.8307, 0.6031], ["Ga", 0.0003, 0.9996, 0.6015], ["Ga", 0.1685, 0.3347, 0.6003], ["Ga", 0.3299, 0.6641, 0.6014], ["Ga", 0.3336, 0.1665, 0.6024], ["Ga", 0.5, 0.5004, 0.6002], ["Ga", 0.6649, 0.832, 0.5997], ["Ga", 0.4985, 0.9988, 0.6013], ["Ga", 0.663, 0.3298, 0.6043], ["Ga", 0.8321, 0.6664, 0.6014], ["Ga", 0.834, 0.1683, 0.6016], ["N", 0.1632, 0.6651, 0.5883], ["N", 0.3297, 0.9973, 0.5883], ["N", 0.1671, 0.1659, 0.5877], ["N", 0.3342, 0.5014, 0.5869], ["N", 0.4967, 0.8309, 0.5874], ["N", 0.4992, 0.3325, 0.588], ["N", 0.667, 0.666, 0.5869], ["N", 0.8331, 0.0006, 0.5878], ["N", 0.6664, 0.166, 0.5881], ["N", 0.8308, 0.4976, 0.5892], ["N", 0.9989, 0.832, 0.588], ["N", 0.0001, 0.3298, 0.5868], ["Ga", 0.1663, 0.6669, 0.5463], ["Ga", 0.3326, 0.9996, 0.5465], ["Ga", 0.1671, 0.1665, 0.5461], ["Ga", 0.3336, 0.5004, 0.5455], ["Ga", 0.4993, 0.8331, 0.5458], ["Ga", 0.5, 0.3327, 0.5463], ["Ga", 0.6668, 0.6665, 0.5455], ["Ga", 0.8338, 0.0007, 0.546], ["Ga", 0.6667, 0.1669, 0.5464], ["Ga", 0.8324, 0.4991, 0.5467], ["Ga", 0.0003, 0.8332, 0.5462], ["Ga", 0.9999, 0.3326, 0.5455], ["N", 0.0, 0.5, 0.5322], ["N", 0.1667, 0.8333, 0.5322], ["N", 0.0, 0.0, 0.5322], ["N", 0.1667, 0.3333, 0.5322], ["N", 0.3333, 0.6667, 0.5322], ["N", 0.3333, 0.1667, 0.5322], ["N", 0.5, 0.5, 0.5322], ["N", 0.6667, 0.8333, 0.5322], ["N", 0.5, 0.0, 0.5322], ["N", 0.6667, 0.3333, 0.5322], ["N", 0.8333, 0.6667, 0.5322], ["N", 0.8333, 0.1667, 0.5322], ["Ga", 0.0, 0.5, 0.4902], ["Ga", 0.1667, 0.8333, 0.4902], ["Ga", 0.0, 0.0, 0.4902], ["Ga", 0.1667, 0.3333, 0.4902], ["Ga", 0.3333, 0.6667, 0.4902], ["Ga", 0.3333, 0.1667, 0.4902], ["Ga", 0.5, 0.5, 0.4902], ["Ga", 0.6667, 0.8333, 0.4902], ["Ga", 0.5, 0.0, 0.4902], ["Ga", 0.6667, 0.3333, 0.4902], ["Ga", 0.8333, 0.6667, 0.4902], ["Ga", 0.8333, 0.1667, 0.4902], ["N", 0.1667, 0.6667, 0.4765], ["N", 0.3333, 1.0, 0.4765], ["N", 0.1667, 0.1667, 0.4765], ["N", 0.3333, 0.5, 0.4765], ["N", 0.5, 0.8333, 0.4765], ["N", 0.5, 0.3333, 0.4765], ["N", 0.6667, 0.6667, 0.4765], ["N", 0.8333, 1.0, 0.4765], ["N", 0.6667, 0.1667, 0.4765], ["N", 0.8333, 0.5, 0.4765], ["N", 0.0, 0.8333, 0.4765], ["N", 1.0, 0.3333, 0.4765], ["Ga", 0.1667, 0.6667, 0.4345], ["Ga", 0.3333, 1.0, 0.4345], ["Ga", 0.1667, 0.1667, 0.4345], ["Ga", 0.3333, 0.5, 0.4345], ["Ga", 0.5, 0.8333, 0.4345], ["Ga", 0.5, 0.3333, 0.4345], ["Ga", 0.6667, 0.6667, 0.4345], ["Ga", 0.8333, 1.0, 0.4345], ["Ga", 0.6667, 0.1667, 0.4345], ["Ga", 0.8333, 0.5, 0.4345], ["Ga", 0.0, 0.8333, 0.4345], ["Ga", 1.0, 0.3333, 0.4345], ["N", 0.0, 0.5, 0.4208], ["N", 0.1667, 0.8333, 0.4208], ["N", 0.0, 0.0, 0.4208], ["N", 0.1667, 0.3333, 0.4208], ["N", 0.3333, 0.6667, 0.4208], ["N", 0.3333, 0.1667, 0.4208], ["N", 0.5, 0.5, 0.4208], ["N", 0.6667, 0.8333, 0.4208], ["N", 0.5, 0.0, 0.4208], ["N", 0.6667, 0.3333, 0.4208], ["N", 0.8333, 0.6667, 0.4208], ["N", 0.8333, 0.1667, 0.4208], ["Ga", 0.0, 0.5, 0.3789], ["Ga", 0.1667, 0.8333, 0.3789], ["Ga", 0.0, 0.0, 0.3789], ["Ga", 0.1667, 0.3333, 0.3789], ["Ga", 0.3333, 0.6667, 0.3789], ["Ga", 0.3333, 0.1667, 0.3789], ["Ga", 0.5, 0.5, 0.3789], ["Ga", 0.6667, 0.8333, 0.3789], ["Ga", 0.5, 0.0, 0.3789], ["Ga", 0.6667, 0.3333, 0.3789], ["Ga", 0.8333, 0.6667, 0.3789], ["Ga", 0.8333, 0.1667, 0.3789], ["N", 0.1667, 0.6667, 0.3651], ["N", 0.3333, 1.0, 0.3651], ["N", 0.1667, 0.1667, 0.3651], ["N", 0.3333, 0.5, 0.3651], ["N", 0.5, 0.8333, 0.3651], ["N", 0.5, 0.3333, 0.3651], ["N", 0.6667, 0.6667, 0.3651], ["N", 0.8333, 1.0, 0.3651], ["N", 0.6667, 0.1667, 0.3651], ["N", 0.8333, 0.5, 0.3651], ["N", 0.0, 0.8333, 0.3651], ["N", 1.0, 0.3333, 0.3651], ["H", 0.3333, 1.0, 0.3433], ["H", 0.1667, 0.1667, 0.3433], ["H", 0.3333, 0.5, 0.3433], ["H", 0.5, 0.8333, 0.3433], ["H", 0.6667, 0.6667, 0.3433], ["H", 0.6667, 0.1667, 0.3433], ["H", 0.8333, 0.5, 0.3433], ["H", 0.0, 0.8333, 0.3433], ["H", 1.0, 0.3333, 0.3433], ["Ga", 0.0011, 0.4977, 0.0013], ["Ga", 0.1658, 0.8284, 0.9989], ["Ga", 0.0087, 0.9994, 0.9987], ["Ga", 0.1695, 0.3341, 0.0015], ["Ga", 0.3328, 0.6675, 0.9998], ["Ga", 0.3385, 0.1697, 0.9995], ["Ga", 0.5, 0.5005, 0.0025], ["Ga", 0.6636, 0.8292, 0.999], ["Ga", 0.5037, 0.0014, 0.9976], ["Ga", 0.6701, 0.3332, 0.002], ["Ga", 0.8309, 0.6655, 0.998], ["Ga", 0.8346, 0.1652, 0.0023], ["N", 0.1662, 0.6648, 0.0142], ["N", 0.3346, 0.9993, 0.0119], ["N", 0.1718, 0.1693, 0.0141], ["N", 0.3332, 0.5017, 0.0145], ["N", 0.5018, 0.8348, 0.0131], ["N", 0.5033, 0.3344, 0.0147], ["N", 0.6677, 0.6675, 0.014], ["N", 0.8361, 0.9957, 0.0117], ["N", 0.6673, 0.1644, 0.0144], ["N", 0.8363, 0.5021, 0.0135], ["N", 0.0033, 0.8319, 0.014], ["N", 0.0019, 0.3316, 0.0148], ["Ga", 0.1669, 0.6671, 0.0557], ["Ga", 0.3335, 0.9996, 0.0546], ["Ga", 0.1675, 0.1667, 0.0557], ["Ga", 0.3331, 0.5007, 0.0561], ["Ga", 0.5004, 0.8338, 0.0551], ["Ga", 0.4999, 0.3329, 0.0561], ["Ga", 0.6678, 0.6674, 0.0557], ["Ga", 0.834, 0.9985, 0.055], ["Ga", 0.6658, 0.1655, 0.056], ["Ga", 0.834, 0.5013, 0.0556], ["Ga", 0.0009, 0.8331, 0.0553], ["Ga", 0.0006, 0.3336, 0.0563], ["N", 0.0, 0.5, 0.0694], ["N", 0.1667, 0.8333, 0.0694], ["N", 0.0, 0.0, 0.0694], ["N", 0.1667, 0.3333, 0.0694], ["N", 0.3333, 0.6667, 0.0694], ["N", 0.3333, 0.1667, 0.0694], ["N", 0.5, 0.5, 0.0694], ["N", 0.6667, 0.8333, 0.0694], ["N", 0.5, 0.0, 0.0694], ["N", 0.6667, 0.3333, 0.0694], ["N", 0.8333, 0.6667, 0.0694], ["N", 0.8333, 0.1667, 0.0694], ["Ga", 0.0, 0.5, 0.1114], ["Ga", 0.1667, 0.8333, 0.1114], ["Ga", 0.0, 0.0, 0.1114], ["Ga", 0.1667, 0.3333, 0.1114], ["Ga", 0.3333, 0.6667, 0.1114], ["Ga", 0.3333, 0.1667, 0.1114], ["Ga", 0.5, 0.5, 0.1114], ["Ga", 0.6667, 0.8333, 0.1114], ["Ga", 0.5, 0.0, 0.1114], ["Ga", 0.6667, 0.3333, 0.1114], ["Ga", 0.8333, 0.6667, 0.1114], ["Ga", 0.8333, 0.1667, 0.1114], ["N", 0.1667, 0.6667, 0.1251], ["N", 0.3333, 1.0, 0.1251], ["N", 0.1667, 0.1667, 0.1251], ["N", 0.3333, 0.5, 0.1251], ["N", 0.5, 0.8333, 0.1251], ["N", 0.5, 0.3333, 0.1251], ["N", 0.6667, 0.6667, 0.1251], ["N", 0.8333, 1.0, 0.1251], ["N", 0.6667, 0.1667, 0.1251], ["N", 0.8333, 0.5, 0.1251], ["N", 0.0, 0.8333, 0.1251], ["N", 1.0, 0.3333, 0.1251], ["Ga", 0.1667, 0.6667, 0.1671], ["Ga", 0.3333, 1.0, 0.1671], ["Ga", 0.1667, 0.1667, 0.1671], ["Ga", 0.3333, 0.5, 0.1671], ["Ga", 0.5, 0.8333, 0.1671], ["Ga", 0.5, 0.3333, 0.1671], ["Ga", 0.6667, 0.6667, 0.1671], ["Ga", 0.8333, 1.0, 0.1671], ["Ga", 0.6667, 0.1667, 0.1671], ["Ga", 0.8333, 0.5, 0.1671], ["Ga", 0.0, 0.8333, 0.1671], ["Ga", 1.0, 0.3333, 0.1671], ["N", 0.0, 0.5, 0.1808], ["N", 0.1667, 0.8333, 0.1808], ["N", 0.0, 0.0, 0.1808], ["N", 0.1667, 0.3333, 0.1808], ["N", 0.3333, 0.6667, 0.1808], ["N", 0.3333, 0.1667, 0.1808], ["N", 0.5, 0.5, 0.1808], ["N", 0.6667, 0.8333, 0.1808], ["N", 0.5, 0.0, 0.1808], ["N", 0.6667, 0.3333, 0.1808], ["N", 0.8333, 0.6667, 0.1808], ["N", 0.8333, 0.1667, 0.1808], ["Ga", 0.0, 0.5, 0.2228], ["Ga", 0.1667, 0.8333, 0.2228], ["Ga", 0.0, 0.0, 0.2228], ["Ga", 0.1667, 0.3333, 0.2228], ["Ga", 0.3333, 0.6667, 0.2228], ["Ga", 0.3333, 0.1667, 0.2228], ["Ga", 0.5, 0.5, 0.2228], ["Ga", 0.6667, 0.8333, 0.2228], ["Ga", 0.5, 0.0, 0.2228], ["Ga", 0.6667, 0.3333, 0.2228], ["Ga", 0.8333, 0.6667, 0.2228], ["Ga", 0.8333, 0.1667, 0.2228], ["N", 0.1667, 0.6667, 0.2365], ["N", 0.3333, 1.0, 0.2365], ["N", 0.1667, 0.1667, 0.2365], ["N", 0.3333, 0.5, 0.2365], ["N", 0.5, 0.8333, 0.2365], ["N", 0.5, 0.3333, 0.2365], ["N", 0.6667, 0.6667, 0.2365], ["N", 0.8333, 1.0, 0.2365], ["N", 0.6667, 0.1667, 0.2365], ["N", 0.8333, 0.5, 0.2365], ["N", 0.0, 0.8333, 0.2365], ["N", 1.0, 0.3333, 0.2365], ["H", 0.3333, 1.0, 0.2584], ["H", 0.1667, 0.1667, 0.2584], ["H", 0.3333, 0.5, 0.2584], ["H", 0.5, 0.8333, 0.2584], ["H", 0.6667, 0.6667, 0.2584], ["H", 0.6667, 0.1667, 0.2584], ["H", 0.8333, 0.5, 0.2584], ["H", 0.0, 0.8333, 0.2584], ["H", 1.0, 0.3333, 0.2584], ["Nb", 0.4998, 0.7154, 0.7631], ["O", 0.8702, 0.7581, 0.798], ["Nb", 0.7394, 0.7193, 0.9383], ["O", 0.0049, 0.0668, 0.7976], ["O", 0.7951, 0.8404, 0.6858], ["O", 0.4944, 0.6608, 0.6825], ["Nb", 0.4605, 0.9604, 0.712], ["Nb", 0.9288, 0.0203, 0.8335], ["O", 0.6872, 0.7548, 0.747], ["O", 0.3696, 0.5658, 0.9022], ["O", 0.838, 0.1814, 0.9625], ["O", 0.8883, 0.7971, 0.9643], ["O", 0.0797, 0.7061, 0.7499], ["O", 0.0851, 0.0507, 0.9614], ["O", 0.311, 0.6962, 0.7655], ["Mg", 0.0697, 0.6284, 0.9324], ["O", 0.9399, 0.6983, 0.9133], ["O", 0.3127, 0.83, 0.6904], ["Nb", 0.9707, 0.3394, 0.6719], ["O", 0.9275, 0.4889, 0.7968], ["O", 0.3423, 0.2719, 0.7941], ["Mg", 0.9996, 0.8472, 0.6649], ["O", 0.9846, 0.6795, 0.8526], ["O", 0.3238, 0.6569, 0.6413], ["O", 0.6031, 0.2612, 0.9085], ["O", 0.414, 0.7558, 0.857], ["O", 0.1612, 0.7108, 0.8057], ["Mg", 0.4955, 0.8227, 0.6581], ["Nb", 0.3067, 0.8695, 0.7842], ["Nb", 0.0567, 0.1021, 0.7202], ["O", 0.7177, 0.5522, 0.9616], ["Mg", 0.6905, 0.6961, 0.8202], ["O", 0.175, 0.4718, 0.6868], ["O", 0.8383, 0.1732, 0.6419], ["Nb", 0.993, 0.3198, 0.94], ["Mg", 0.5592, 0.9028, 0.8352], ["O", 0.1613, 0.4335, 0.7878], ["O", 0.1955, 0.3449, 0.6394], ["Mg", 0.8106, 0.5651, 0.784], ["O", 0.6288, 0.5495, 0.9145], ["O", 0.511, 0.9966, 0.9581], ["O", 0.482, 0.1163, 0.6924], ["Mg", 0.0509, 0.8096, 0.8179], ["Nb", 0.0948, 0.5433, 0.7749], ["O", 0.4435, 0.5334, 0.7494], ["O", 0.4901, 0.9866, 0.6406], ["O", 0.2185, 0.9659, 0.799], ["O", 0.9526, 0.153, 0.8602], ["O", 0.6637, 0.8327, 0.6393], ["O", 0.3463, 0.3465, 0.684], ["O", 0.9854, 0.5239, 0.6875], ["Mg", 0.1812, 0.0968, 0.7779], ["O", 0.9984, 0.916, 0.8526], ["O", 0.1529, 0.8239, 0.6434], ["O", 0.5104, 0.5129, 0.6402], ["O", 0.8803, 0.0305, 0.7362], ["Nb", 0.8943, 0.7419, 0.8767], ["O", 0.3219, 0.6667, 0.9609], ["Mg", 0.2861, 0.3865, 0.7695], ["O", 0.0141, 0.4686, 0.6392], ["Nb", 0.2097, 0.1744, 0.9315], ["Nb", 0.6747, 0.6717, 0.6655], ["O", 0.1767, 0.0251, 0.9108], ["O", 0.7191, 0.6498, 0.8613], ["Nb", 0.3297, 0.4889, 0.6679], ["O", 0.4642, 0.4754, 0.9632], ["O", 0.469, 0.9423, 0.803], ["Mg", 0.6663, 0.1603, 0.94], ["O", 0.3817, 0.3293, 0.9144], ["Nb", 0.9418, 0.5807, 0.7222], ["O", 0.8099, 0.2662, 0.6906], ["O", 0.1639, 0.345, 0.9601], ["O", 0.6395, 0.7822, 0.9584], ["O", 0.0024, 0.4543, 0.7413], ["O", 0.6441, 0.5265, 0.6899], ["O", 0.4234, 0.4273, 0.848], ["O", 0.3407, 0.9566, 0.7448], ["O", 0.1358, 0.5043, 0.8567], ["O", 0.3671, 0.2075, 0.9597], ["O", 0.8298, 0.207, 0.9096], ["Mg", 0.1533, 0.6533, 0.6619], ["O", 0.6298, 0.0569, 0.8651], ["Mg", 0.8369, 0.0039, 0.6581], ["Nb", 0.6658, 0.2317, 0.8727], ["O", 0.2434, 0.7466, 0.907], ["Mg", 0.4814, 0.4911, 0.8865], ["Mg", 0.8796, 0.8849, 0.7657], ["O", 0.6411, 0.3067, 0.6426], ["Mg", 0.6218, 0.5628, 0.7304], ["O", 0.7714, 0.5263, 0.7428], ["Mg", 0.1477, 0.8819, 0.7242], ["Mg", 0.3455, 0.8373, 0.9434], ["Mg", 0.7065, 0.8997, 0.7174], ["Mg", 0.3368, 0.52, 0.9433], ["O", 0.3319, 0.1614, 0.6421], ["O", 0.7403, 0.9033, 0.8308], ["O", 0.545, 0.2445, 0.8439], ["O", 0.9854, 0.7439, 0.7016], ["Mg", 0.3296, 0.9952, 0.6588], ["O", 0.1862, 0.2332, 0.7442], ["O", 0.9906, 0.4721, 0.9616], ["Nb", 0.2781, 0.6392, 0.8807], ["O", 0.5475, 0.8884, 0.7414], ["O", 0.8228, 0.6872, 0.6413], ["O", 0.1385, 0.0233, 0.6931], ["Nb", 0.4814, 0.3486, 0.8222], ["Mg", 0.9923, 0.5215, 0.8363], ["Mg", 0.6513, 0.1541, 0.6629], ["O", 0.0022, 0.0034, 0.6409], ["O", 0.5407, 0.7167, 0.8006], ["Mg", 0.5037, 0.3341, 0.6635], ["O", 0.0644, 0.4618, 0.9115], ["O", 0.1609, 0.8054, 0.959], ["Mg", 0.172, 0.1696, 0.6602], ["O", 0.0646, 0.9625, 0.7478], ["O", 0.0632, 0.2077, 0.915], ["O", 0.6328, 0.4971, 0.8049], ["O", 0.8304, 0.8602, 0.9064], ["O", 0.8424, 0.3629, 0.8596], ["Mg", 0.8789, 0.0591, 0.9], ["Nb", 0.5507, 0.3831, 0.9427], ["Mg", 0.9928, 0.3348, 0.8776], ["O", 0.0136, 0.1829, 0.6855], ["O", 0.6407, 0.2985, 0.9627], ["O", 0.6159, 0.9681, 0.6891], ["Mg", 0.0566, 0.8785, 0.9393]]}, "structure_after_r2scan": {"lattice_angstrom": [[9.567, 5.524, 0.0], [-9.567, 5.524, 0.0], [0.0, 0.0, 46.637]], "sites_fractional": [["Ga", 0.9986, 0.4958, 0.6008], ["Ga", 0.1633, 0.8325, 0.6027], ["Ga", 0.0006, 0.0018, 0.6014], ["Ga", 0.1695, 0.3368, 0.6002], ["Ga", 0.3306, 0.6658, 0.6013], ["Ga", 0.3338, 0.1684, 0.6021], ["Ga", 0.5008, 0.5027, 0.6003], ["Ga", 0.6655, 0.8339, 0.5998], ["Ga", 0.4997, 0.0007, 0.6008], ["Ga", 0.6635, 0.332, 0.6041], ["Ga", 0.8328, 0.6685, 0.6014], ["Ga", 0.8347, 0.1707, 0.6015], ["N", 0.1641, 0.6669, 0.5882], ["N", 0.3305, 0.9993, 0.5883], ["N", 0.1675, 0.1679, 0.5877], ["N", 0.3352, 0.5033, 0.587], ["N", 0.4974, 0.8324, 0.5874], ["N", 0.4997, 0.3348, 0.5881], ["N", 0.6678, 0.6681, 0.587], ["N", 0.8335, 0.0026, 0.5879], ["N", 0.6673, 0.1685, 0.588], ["N", 0.8317, 0.4998, 0.5892], ["N", 0.9993, 0.834, 0.588], ["N", 0.0012, 0.3321, 0.5869], ["Ga", 0.1665, 0.6672, 0.5462], ["Ga", 0.3326, 0.9999, 0.5464], ["Ga", 0.1671, 0.1668, 0.5461], ["Ga", 0.3338, 0.5007, 0.5456], ["Ga", 0.4994, 0.8332, 0.5458], ["Ga", 0.5001, 0.3332, 0.5463], ["Ga", 0.667, 0.6668, 0.5456], ["Ga", 0.8338, 0.0009, 0.5461], ["Ga", 0.6669, 0.1673, 0.5463], ["Ga", 0.8325, 0.4995, 0.5467], ["Ga", 0.0002, 0.8335, 0.5462], ["Ga", 0.0, 0.3328, 0.5455], ["N", 0.0, 0.5, 0.5322], ["N", 0.1667, 0.8333, 0.5322], ["N", 0.0, 0.0, 0.5322], ["N", 0.1667, 0.3333, 0.5322], ["N", 0.3333, 0.6667, 0.5322], ["N", 0.3333, 0.1667, 0.5322], ["N", 0.5, 0.5, 0.5322], ["N", 0.6667, 0.8333, 0.5322], ["N", 0.5, 0.0, 0.5322], ["N", 0.6667, 0.3333, 0.5322], ["N", 0.8333, 0.6667, 0.5322], ["N", 0.8333, 0.1667, 0.5322], ["Ga", 0.0, 0.5, 0.4902], ["Ga", 0.1667, 0.8333, 0.4902], ["Ga", 0.0, 0.0, 0.4902], ["Ga", 0.1667, 0.3333, 0.4902], ["Ga", 0.3333, 0.6667, 0.4902], ["Ga", 0.3333, 0.1667, 0.4902], ["Ga", 0.5, 0.5, 0.4902], ["Ga", 0.6667, 0.8333, 0.4902], ["Ga", 0.5, 0.0, 0.4902], ["Ga", 0.6667, 0.3333, 0.4902], ["Ga", 0.8333, 0.6667, 0.4902], ["Ga", 0.8333, 0.1667, 0.4902], ["N", 0.1667, 0.6667, 0.4765], ["N", 0.3333, 1.0, 0.4765], ["N", 0.1667, 0.1667, 0.4765], ["N", 0.3333, 0.5, 0.4765], ["N", 0.5, 0.8333, 0.4765], ["N", 0.5, 0.3333, 0.4765], ["N", 0.6667, 0.6667, 0.4765], ["N", 0.8333, 1.0, 0.4765], ["N", 0.6667, 0.1667, 0.4765], ["N", 0.8333, 0.5, 0.4765], ["N", 0.0, 0.8333, 0.4765], ["N", 1.0, 0.3333, 0.4765], ["Ga", 0.1667, 0.6667, 0.4345], ["Ga", 0.3333, 1.0, 0.4345], ["Ga", 0.1667, 0.1667, 0.4345], ["Ga", 0.3333, 0.5, 0.4345], ["Ga", 0.5, 0.8333, 0.4345], ["Ga", 0.5, 0.3333, 0.4345], ["Ga", 0.6667, 0.6667, 0.4345], ["Ga", 0.8333, 1.0, 0.4345], ["Ga", 0.6667, 0.1667, 0.4345], ["Ga", 0.8333, 0.5, 0.4345], ["Ga", 0.0, 0.8333, 0.4345], ["Ga", 1.0, 0.3333, 0.4345], ["N", 0.0, 0.5, 0.4208], ["N", 0.1667, 0.8333, 0.4208], ["N", 0.0, 0.0, 0.4208], ["N", 0.1667, 0.3333, 0.4208], ["N", 0.3333, 0.6667, 0.4208], ["N", 0.3333, 0.1667, 0.4208], ["N", 0.5, 0.5, 0.4208], ["N", 0.6667, 0.8333, 0.4208], ["N", 0.5, 0.0, 0.4208], ["N", 0.6667, 0.3333, 0.4208], ["N", 0.8333, 0.6667, 0.4208], ["N", 0.8333, 0.1667, 0.4208], ["Ga", 0.0, 0.5, 0.3789], ["Ga", 0.1667, 0.8333, 0.3789], ["Ga", 0.0, 0.0, 0.3789], ["Ga", 0.1667, 0.3333, 0.3789], ["Ga", 0.3333, 0.6667, 0.3789], ["Ga", 0.3333, 0.1667, 0.3789], ["Ga", 0.5, 0.5, 0.3789], ["Ga", 0.6667, 0.8333, 0.3789], ["Ga", 0.5, 0.0, 0.3789], ["Ga", 0.6667, 0.3333, 0.3789], ["Ga", 0.8333, 0.6667, 0.3789], ["Ga", 0.8333, 0.1667, 0.3789], ["N", 0.1667, 0.6667, 0.3651], ["N", 0.3333, 1.0, 0.3651], ["N", 0.1667, 0.1667, 0.3651], ["N", 0.3333, 0.5, 0.3651], ["N", 0.5, 0.8333, 0.3651], ["N", 0.5, 0.3333, 0.3651], ["N", 0.6667, 0.6667, 0.3651], ["N", 0.8333, 1.0, 0.3651], ["N", 0.6667, 0.1667, 0.3651], ["N", 0.8333, 0.5, 0.3651], ["N", 0.0, 0.8333, 0.3651], ["N", 1.0, 0.3333, 0.3651], ["H", 0.3333, 1.0, 0.3433], ["H", 0.1667, 0.1667, 0.3433], ["H", 0.3333, 0.5, 0.3433], ["H", 0.5, 0.8333, 0.3433], ["H", 0.6667, 0.6667, 0.3433], ["H", 0.6667, 0.1667, 0.3433], ["H", 0.8333, 0.5, 0.3433], ["H", 0.0, 0.8333, 0.3433], ["H", 1.0, 0.3333, 0.3433], ["Ga", 0.9995, 0.4975, 0.0014], ["Ga", 0.164, 0.8277, 0.9994], ["Ga", 0.0074, 0.0005, 0.9997], ["Ga", 0.1672, 0.3342, 0.0014], ["Ga", 0.3316, 0.6673, 1.0], ["Ga", 0.3362, 0.1689, 0.9997], ["Ga", 0.4973, 0.4991, 0.0021], ["Ga", 0.6621, 0.828, 0.9985], ["Ga", 0.5015, 0.0004, 0.9974], ["Ga", 0.6676, 0.3327, 0.0015], ["Ga", 0.8315, 0.6684, 0.9987], ["Ga", 0.8322, 0.1646, 0.0024], ["N", 0.1648, 0.6642, 0.0145], ["N", 0.3333, 0.999, 0.012], ["N", 0.171, 0.1704, 0.0143], ["N", 0.3315, 0.5012, 0.0146], ["N", 0.5013, 0.8346, 0.0131], ["N", 0.5014, 0.3338, 0.0147], ["N", 0.6656, 0.6663, 0.0138], ["N", 0.834, 0.9951, 0.0118], ["N", 0.6653, 0.1642, 0.0143], ["N", 0.8341, 0.5024, 0.0132], ["N", 0.0029, 0.8333, 0.0144], ["N", 0.9997, 0.3309, 0.0149], ["Ga", 0.1667, 0.6669, 0.0558], ["Ga", 0.3334, 0.9997, 0.0546], ["Ga", 0.1676, 0.1673, 0.0558], ["Ga", 0.3328, 0.5005, 0.056], ["Ga", 0.5004, 0.834, 0.055], ["Ga", 0.4997, 0.3331, 0.056], ["Ga", 0.6672, 0.6671, 0.0556], ["Ga", 0.8334, 0.9983, 0.055], ["Ga", 0.6654, 0.1656, 0.0559], ["Ga", 0.8335, 0.5011, 0.0555], ["Ga", 0.0009, 0.8333, 0.0556], ["Ga", 0.0004, 0.3334, 0.0563], ["N", 0.0, 0.5, 0.0694], ["N", 0.1667, 0.8333, 0.0694], ["N", 0.0, 0.0, 0.0694], ["N", 0.1667, 0.3333, 0.0694], ["N", 0.3333, 0.6667, 0.0694], ["N", 0.3333, 0.1667, 0.0694], ["N", 0.5, 0.5, 0.0694], ["N", 0.6667, 0.8333, 0.0694], ["N", 0.5, 0.0, 0.0694], ["N", 0.6667, 0.3333, 0.0694], ["N", 0.8333, 0.6667, 0.0694], ["N", 0.8333, 0.1667, 0.0694], ["Ga", 0.0, 0.5, 0.1114], ["Ga", 0.1667, 0.8333, 0.1114], ["Ga", 0.0, 0.0, 0.1114], ["Ga", 0.1667, 0.3333, 0.1114], ["Ga", 0.3333, 0.6667, 0.1114], ["Ga", 0.3333, 0.1667, 0.1114], ["Ga", 0.5, 0.5, 0.1114], ["Ga", 0.6667, 0.8333, 0.1114], ["Ga", 0.5, 0.0, 0.1114], ["Ga", 0.6667, 0.3333, 0.1114], ["Ga", 0.8333, 0.6667, 0.1114], ["Ga", 0.8333, 0.1667, 0.1114], ["N", 0.1667, 0.6667, 0.1251], ["N", 0.3333, 1.0, 0.1251], ["N", 0.1667, 0.1667, 0.1251], ["N", 0.3333, 0.5, 0.1251], ["N", 0.5, 0.8333, 0.1251], ["N", 0.5, 0.3333, 0.1251], ["N", 0.6667, 0.6667, 0.1251], ["N", 0.8333, 1.0, 0.1251], ["N", 0.6667, 0.1667, 0.1251], ["N", 0.8333, 0.5, 0.1251], ["N", 0.0, 0.8333, 0.1251], ["N", 1.0, 0.3333, 0.1251], ["Ga", 0.1667, 0.6667, 0.1671], ["Ga", 0.3333, 1.0, 0.1671], ["Ga", 0.1667, 0.1667, 0.1671], ["Ga", 0.3333, 0.5, 0.1671], ["Ga", 0.5, 0.8333, 0.1671], ["Ga", 0.5, 0.3333, 0.1671], ["Ga", 0.6667, 0.6667, 0.1671], ["Ga", 0.8333, 1.0, 0.1671], ["Ga", 0.6667, 0.1667, 0.1671], ["Ga", 0.8333, 0.5, 0.1671], ["Ga", 0.0, 0.8333, 0.1671], ["Ga", 1.0, 0.3333, 0.1671], ["N", 0.0, 0.5, 0.1808], ["N", 0.1667, 0.8333, 0.1808], ["N", 0.0, 0.0, 0.1808], ["N", 0.1667, 0.3333, 0.1808], ["N", 0.3333, 0.6667, 0.1808], ["N", 0.3333, 0.1667, 0.1808], ["N", 0.5, 0.5, 0.1808], ["N", 0.6667, 0.8333, 0.1808], ["N", 0.5, 0.0, 0.1808], ["N", 0.6667, 0.3333, 0.1808], ["N", 0.8333, 0.6667, 0.1808], ["N", 0.8333, 0.1667, 0.1808], ["Ga", 0.0, 0.5, 0.2228], ["Ga", 0.1667, 0.8333, 0.2228], ["Ga", 0.0, 0.0, 0.2228], ["Ga", 0.1667, 0.3333, 0.2228], ["Ga", 0.3333, 0.6667, 0.2228], ["Ga", 0.3333, 0.1667, 0.2228], ["Ga", 0.5, 0.5, 0.2228], ["Ga", 0.6667, 0.8333, 0.2228], ["Ga", 0.5, 0.0, 0.2228], ["Ga", 0.6667, 0.3333, 0.2228], ["Ga", 0.8333, 0.6667, 0.2228], ["Ga", 0.8333, 0.1667, 0.2228], ["N", 0.1667, 0.6667, 0.2365], ["N", 0.3333, 1.0, 0.2365], ["N", 0.1667, 0.1667, 0.2365], ["N", 0.3333, 0.5, 0.2365], ["N", 0.5, 0.8333, 0.2365], ["N", 0.5, 0.3333, 0.2365], ["N", 0.6667, 0.6667, 0.2365], ["N", 0.8333, 1.0, 0.2365], ["N", 0.6667, 0.1667, 0.2365], ["N", 0.8333, 0.5, 0.2365], ["N", 0.0, 0.8333, 0.2365], ["N", 1.0, 0.3333, 0.2365], ["H", 0.3333, 1.0, 0.2584], ["H", 0.1667, 0.1667, 0.2584], ["H", 0.3333, 0.5, 0.2584], ["H", 0.5, 0.8333, 0.2584], ["H", 0.6667, 0.6667, 0.2584], ["H", 0.6667, 0.1667, 0.2584], ["H", 0.8333, 0.5, 0.2584], ["H", 0.0, 0.8333, 0.2584], ["H", 1.0, 0.3333, 0.2584], ["Nb", 0.5, 0.7323, 0.7639], ["O", 0.871, 0.7753, 0.7989], ["Nb", 0.732, 0.7135, 0.9371], ["O", 0.9946, 0.078, 0.7975], ["O", 0.7945, 0.8464, 0.686], ["O", 0.4949, 0.6663, 0.6829], ["Nb", 0.463, 0.9712, 0.711], ["Nb", 0.9242, 0.0304, 0.8339], ["O", 0.6868, 0.7679, 0.7479], ["O", 0.3485, 0.5604, 0.9021], ["O", 0.83, 0.1785, 0.9627], ["O", 0.8785, 0.7824, 0.9646], ["O", 0.0794, 0.7202, 0.7496], ["O", 0.0772, 0.0432, 0.9622], ["O", 0.3112, 0.7105, 0.7657], ["Mg", 0.0567, 0.6234, 0.9324], ["O", 0.9321, 0.698, 0.9137], ["O", 0.3198, 0.8371, 0.6891], ["Nb", 0.9706, 0.3475, 0.6721], ["O", 0.9248, 0.5077, 0.7976], ["O", 0.3315, 0.2903, 0.7943], ["Mg", 0.0018, 0.8535, 0.6643], ["O", 0.0017, 0.7008, 0.8536], ["O", 0.3255, 0.6603, 0.6413], ["O", 0.588, 0.261, 0.9086], ["O", 0.3988, 0.7581, 0.857], ["O", 0.1622, 0.7312, 0.8045], ["Mg", 0.4959, 0.8276, 0.6583], ["Nb", 0.3065, 0.8874, 0.7828], ["Nb", 0.0544, 0.113, 0.7199], ["O", 0.7061, 0.5421, 0.9596], ["Mg", 0.6901, 0.7095, 0.8208], ["O", 0.1767, 0.4784, 0.6868], ["O", 0.8379, 0.1782, 0.6418], ["Nb", 0.984, 0.3151, 0.94], ["Mg", 0.5466, 0.8996, 0.8337], ["O", 0.1582, 0.451, 0.789], ["O", 0.1984, 0.3503, 0.6394], ["Mg", 0.8103, 0.584, 0.7837], ["O", 0.6125, 0.5476, 0.9135], ["O", 0.5039, 0.9922, 0.9579], ["O", 0.4824, 0.1258, 0.6914], ["Mg", 0.0551, 0.8271, 0.818], ["Nb", 0.0934, 0.5614, 0.7758], ["O", 0.4435, 0.5496, 0.7508], ["O", 0.4927, 0.9914, 0.6401], ["O", 0.2193, 0.9842, 0.7981], ["O", 0.9452, 0.1615, 0.8608], ["O", 0.6637, 0.8366, 0.6394], ["O", 0.3475, 0.3519, 0.6841], ["O", 0.9874, 0.5314, 0.6878], ["Mg", 0.1743, 0.1127, 0.778], ["O", 0.0014, 0.9333, 0.8528], ["O", 0.1546, 0.8287, 0.6431], ["O", 0.5127, 0.5185, 0.6403], ["O", 0.8778, 0.0432, 0.7356], ["Nb", 0.903, 0.7572, 0.8769], ["O", 0.3189, 0.6649, 0.9612], ["Mg", 0.2775, 0.4027, 0.7687], ["O", 0.0162, 0.4748, 0.6393], ["Nb", 0.1987, 0.1677, 0.932], ["Nb", 0.6762, 0.6772, 0.6654], ["O", 0.1658, 0.0179, 0.9113], ["O", 0.7341, 0.6624, 0.8604], ["Nb", 0.3309, 0.4943, 0.6678], ["O", 0.4553, 0.471, 0.9631], ["O", 0.4684, 0.9564, 0.8017], ["Mg", 0.6575, 0.1572, 0.9396], ["O", 0.3666, 0.3223, 0.9143], ["Nb", 0.9425, 0.5916, 0.722], ["O", 0.8099, 0.2727, 0.6908], ["O", 0.1567, 0.3417, 0.9604], ["O", 0.6382, 0.7812, 0.9582], ["O", 0.0004, 0.4682, 0.7423], ["O", 0.6457, 0.5357, 0.6906], ["O", 0.4253, 0.459, 0.8468], ["O", 0.3392, 0.9683, 0.7433], ["O", 0.115, 0.5038, 0.8568], ["O", 0.3588, 0.2038, 0.9599], ["O", 0.8193, 0.206, 0.9099], ["Mg", 0.1562, 0.6594, 0.6621], ["O", 0.6094, 0.0622, 0.8636], ["Mg", 0.8377, 0.0096, 0.6581], ["Nb", 0.6408, 0.234, 0.8714], ["O", 0.2292, 0.7423, 0.9073], ["Mg", 0.4563, 0.4817, 0.8872], ["Mg", 0.8777, 0.9014, 0.7663], ["O", 0.6422, 0.312, 0.6425], ["Mg", 0.6203, 0.5758, 0.7308], ["O", 0.7736, 0.5438, 0.7428], ["Mg", 0.1449, 0.8958, 0.7242], ["Mg", 0.3368, 0.8319, 0.9433], ["Mg", 0.7062, 0.9078, 0.717], ["Mg", 0.3274, 0.5161, 0.9433], ["O", 0.3315, 0.1645, 0.6419], ["O", 0.7362, 0.9101, 0.8344], ["O", 0.5235, 0.2589, 0.8445], ["O", 0.9909, 0.7543, 0.7008], ["Mg", 0.3326, 0.9991, 0.6576], ["O", 0.1814, 0.2467, 0.7441], ["O", 0.9854, 0.4691, 0.9621], ["Nb", 0.2618, 0.6376, 0.88], ["O", 0.5477, 0.9005, 0.741], ["O", 0.8245, 0.6928, 0.6413], ["O", 0.1362, 0.0328, 0.6934], ["Nb", 0.4735, 0.3698, 0.8213], ["Mg", 0.9724, 0.5267, 0.8376], ["Mg", 0.6544, 0.1597, 0.6622], ["O", 0.0028, 0.0088, 0.6409], ["O", 0.5434, 0.7405, 0.8017], ["Mg", 0.5023, 0.3352, 0.6635], ["O", 0.0494, 0.4564, 0.9116], ["O", 0.1538, 0.8006, 0.9597], ["Mg", 0.1729, 0.1754, 0.6601], ["O", 0.0613, 0.9751, 0.7481], ["O", 0.05, 0.1987, 0.9166], ["O", 0.6291, 0.5118, 0.8039], ["O", 0.8279, 0.8624, 0.9069], ["O", 0.8196, 0.3677, 0.8598], ["Mg", 0.8685, 0.0587, 0.8996], ["Nb", 0.5417, 0.3786, 0.9422], ["Mg", 0.9667, 0.336, 0.8774], ["O", 0.013, 0.1905, 0.6849], ["O", 0.6314, 0.2927, 0.9626], ["O", 0.618, 0.9771, 0.6886], ["Mg", 0.0485, 0.8729, 0.9403]]}, "definitions": "The barrier for holes is the channel's valence edge less the insulator's, and that for electrons is the insulator's conduction edge less the channel's. By our own rule, the glass's valence edge passes over one filled level for every 20 anions, which in oxides usually puts it 0.2 to 0.7 eV under the highest, and with nitrogen can put it further. Its conduction edge passes over up to as many empty levels that are spread over fewer than ten atoms.", "run_times": ["r²SCAN and HSE06 on the channel's crystal (4 atoms): 11 s on 16 vCPUs (Intel Xeon).", "melt, quench and vibrations of the glass with PET-MAD, 6 runs (117 atoms): 2,154 to 2,867 s each on 4 vCPUs (AMD EPYC).", "r²SCAN relaxation of the glass in the DFT code, 6 runs (117 atoms): 114 to 798 s each on 16 vCPUs (AMD EPYC, Intel Xeon).", "levels of the glass in the DFT code, once with HSE06 and twice with dielectric-dependent PBE0, 6 runs (117 atoms): 265 to 1,353 s each on 16 vCPUs (AMD EPYC, Intel Xeon).", "melt and quench of the insulator on the channel with PET-MAD, 10 runs (294 atoms): 858 to 2,534 s each on 16 vCPUs (AMD EPYC, Intel Xeon).", "r²SCAN relaxation of the stack in the DFT code, 10 runs (384 atoms): 367 to 1,174 s each on 16 vCPUs (AMD EPYC, Intel Xeon)."]}